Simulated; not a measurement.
{"formula": "BaSc2F8", "space_group": "C2/m", "property": "Seebeck coefficient against doping and temperature", "of": {"carriers": "holes"}, "method": {"name": "Boltzmann equation at a constant relaxation time, on r²SCAN's bands with spin–orbit coupling", "program": "The DFT code and BoltzTraP2 26.3.1", "known_error": "In our only tests with gaps over 1 eV in r²SCAN, on three oxides and TiCoSb, whose gaps reach 2.2 eV, it fell short of all 14 measured coefficients, typically by a third."}, "notes": ["BoltzTraP2 interpolated the bands from 136 k-points that symmetry leaves distinct, and misses further points near the edges by about 1 meV.", "Each mass is that of one parabolic band with as many holes and the same conductivity or Seebeck coefficient.", "The values without an axis are for grains of all orientations side by side. In so low a symmetry the axes are the conductivity's principal ones, which are found anew at each doping and temperature.", "While one sign of carrier conducts, the coefficient depends on how the relaxation time changes with energy, and not on its length. The second set of values has scattering in proportion to the density of states, which in doped crystals missed measurements by more, nearly always falling short, and sometimes had the wrong sign.", "Doping only moves the Fermi level in the static crystal's bands, which is crude at 10²¹ per cm³. Phonon drag and polarons are left out, and whether the crystal can be so doped or so heated isn't calculated.", "The remaining notes are on the crystal's structure and ground state.", "The gap of a halide in r²SCAN is typically 25 to 35% too narrow, by our tests."], "caution": "Some of these results are doubtful; see the notes after them.", "structure": {"cell": {"a": 6.61, "b": 10.093, "c": 4.097, "beta": 98.14}, "sites": [["Ba", "2a", 0, 0, 0], ["Sc", "4h", 0, 0.3265, 0.5], ["F", "4g", 0, 0.2697, 0], ["F", "4i", 0.4043, 0, 0.2348], ["F", "8j", 0.1893, 0.1429, 0.5566]], "relaxed_in": "r²SCAN", "starting_structure": "a calculated one from the Alexandria database"}, "values": {"net_doping_per_cm3": [1e+18, 1e+19, 1e+20, 1e+21], "seebeck_coefficient_microvolt_per_K": {"300 K": [824, 625, 427, 226], "600 K": [835, 637, 438, 235], "900 K": [846, 648, 449, 247]}, "seebeck_coefficient_with_scattering_by_density_of_states_microvolt_per_K": {"300 K": [799, 601, 404, 214], "600 K": [842, 644, 445, 245], "900 K": [860, 661, 463, 262]}, "seebeck_coefficient_by_axis_microvolt_per_K": {"best conducting": {"300 K": [819, 621, 422, 221], "600 K": [833, 635, 436, 233], "900 K": [850, 652, 453, 252]}, "second": {"300 K": [818, 620, 422, 223], "600 K": [834, 635, 436, 234], "900 K": [839, 641, 443, 240]}, "third": {"300 K": [843, 644, 446, 243], "600 K": [842, 644, 445, 242], "900 K": [848, 650, 451, 249]}}, "conductivity_over_relaxation_time_1e18_per_ohm_m_s": {"300 K": [0.0017, 0.017, 0.17, 1.6], "600 K": [0.0011, 0.011, 0.11, 1.1], "900 K": [0.00084, 0.0084, 0.084, 0.8]}, "conductivity_over_relaxation_time_by_axis_1e18_per_ohm_m_s": {"best conducting": {"300 K": [0.0024, 0.024, 0.24, 2.3], "600 K": [0.0016, 0.016, 0.15, 1.5], "900 K": [0.0012, 0.012, 0.12, 1.1]}, "second": {"300 K": [0.0017, 0.017, 0.17, 1.6], "600 K": [0.0011, 0.011, 0.11, 1.0], "900 K": [0.0008, 0.008, 0.079, 0.76]}, "third": {"300 K": [0.001, 0.01, 0.1, 1.0], "600 K": [0.00076, 0.0076, 0.076, 0.73], "900 K": [0.00058, 0.0058, 0.058, 0.55]}}, "fermi_level_below_the_valence_band_top_eV": {"300 K": [-0.19, -0.13, -0.07, -0.01], "600 K": [-0.43, -0.31, -0.19, -0.07], "900 K": [-0.68, -0.5, -0.32, -0.14]}, "conductivity_mass_in_electron_masses": {"300 K": [16, 16, 17, 17], "600 K": [25, 25, 25, 26], "900 K": [33, 33, 34, 35]}, "seebeck_mass_in_electron_masses": {"300 K": [13, 13, 13, 12], "600 K": [7.1, 7.1, 7.0, 6.5], "900 K": [5.1, 5.1, 5.1, 4.8]}, "highest_power_factor_over_relaxation_time_1e10_W_per_m_K2_s": {"300 K": 8.4, "600 K": 6.0, "900 K": 4.9}, "doping_at_that_power_factor_per_cm3": {"300 K": 1e+21, "600 K": 1e+21, "900 K": 1e+21}, "seebeck_coefficient_at_that_power_factor_microvolt_per_K": {"300 K": 226, "600 K": 235, "900 K": 247}, "gap_of_these_bands_eV": 6.2}, "ground_state": {"method": "r²SCAN", "program": "dft", "energy_above_hull_meV_per_atom": 16, "magnetic_order": "none"}, "notes_on_the_results": {"notes": ["The holes are so heavy that they may hop rather than move in bands, which the calculation assumes.", "The bands have a gap of 6.20 eV, against a gap of 6.20 eV without spin–orbit coupling.", "Within 0.3 eV of their top, the valence bands have maxima at the zone-boundary point k = (0, 1, 0) (one valley). Here k is in the reciprocal axes of the conventional cell. Valleys with a barrier of under 15 meV between them count as one.", "The highest power factor is sought among the dopings of 10¹⁷ to 10²¹ per cm³ that give the coefficient the carriers' own sign, and leave the Fermi level within 0.5 eV of the gap. At 300, 600 and 900 K it is still rising at one of those limits."]}, "run_times": {"this_property": ["r²SCAN+SOC single point with band energies, 2 runs (11 atoms, 80 k-points): 15 s (bands at 79 k-points) and 16 s (bands at 89 k-points) on 16 vCPUs (AMD EPYC).", "BoltzTraP2, band interpolation and Boltzmann transport (11 atoms, 16 bands, 136 irreducible k-points): 7 s on 4 vCPUs (Intel Xeon).", "BoltzTraP2, band interpolation and search for valleys (11 atoms, 16 bands, 136 irreducible k-points): 2 s on 4 vCPUs (Intel Xeon).", "Together these used 8.9 vCPU-minutes."]}}